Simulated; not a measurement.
{"title": "Ligand's removal by a hydrogen atom, on β-Si₃N₄(0001) with 6.0 NH₂ and 6.0 NH per nm²: first SiCl₄ binds at N–H and loses Cl as HCl; and in this step an H atom takes the grafted group's Cl, as HCl", "sort": "ligand's removal by a hydrogen atom", "process": "Steps of this sort occur in a plasma's half-cycle of atomic layer deposition. These molecules and this surface are one of many combinations that were calculated for comparison, and need not be a working process.", "equation": "N–SiCl₃* + H → N–SiCl₂* + HCl", "notation": "A star marks what is bound to the surface. The atoms before a grafted atom count the surface's hydrogens that its ligands have taken, and it may be bonded to more.", "surface": "β-Si₃N₄(0001) with 6.0 NH₂ and 6.0 NH per nm², carrying the product of N–H* + SiCl₄ → N–SiCl₃* + HCl. Its Si atom is bonded to one NH of the face's own", "molecules": ["SiCl₄, silicon tetrachloride", "H, hydrogen atom", "HCl, hydrogen chloride"], "series": [{"series": "on several surfaces: first SiCl₄ binds at X–H and loses Cl as HCl; and in this step an H atom takes the grafted group's Cl, as HCl", "what_changes": "the surface", "here": "β-Si₃N₄(0001) with 6.0 NH₂ and 6.0 NH per nm²"}, {"series": "on β-Si₃N₄(0001) with 6.0 NH₂ and 6.0 NH per nm²: first a precursor of Si binds at N–H and loses Cl as HCl; and in this step an H atom takes the grafted group's Cl, as HCl", "what_changes": "the rest of the precursor", "here": "SiCl₄"}], "method": {"slab": "The slab was cut from the bulk crystal, with five atomic planes. Its lowest layers are held at the bulk's places, and their cut bonds are capped with H. Its top was annealed with the learned potential PET-MAD-S 1.6, and r²SCAN+rVV10 then chose among several forms. The cell has r²SCAN+rVV10's own lattice constants. The crystal's own narrow channels run straight through the slab, to its held back. For this record DFT relaxed all but the 60 held atoms of the slab's 162 (Si₄₆N₆₉H₄₄Cl₃), in a periodic cell of 13.16 by 13.16 Å at 120° (1.50 nm²) that is 25 Å high.", "dft": "Plane-wave PAW DFT in our DFT code, with a cutoff of 510 eV (around which the plane waves fade out), the Γ point alone, Gaussian smearing of 0.01 eV and a dipole correction. Each gas is one molecule in a box, at the same cutoff. Structures were converged on r²SCAN+rVV10's own forces, to 0.03 eV/Å unless a doubt says otherwise, by our optimiser, in which a learned potential only chooses the next point. Each energy is then a single point with a search for lower electronic states, magnetic ones included. The values in HSE06-D3(BJ), rev-vdW-DF2, RPBE and ωB97M-V are such single points on r²SCAN+rVV10's structures, and not those methods' own minima or saddles. RPBE has no dispersion term, so can put a state that dispersion binds, as it does a large adsorbed molecule, far too high.", "search": "The radical was set down by rule at the 2 most open sites, and the path was sought in DFT from there, with no wider search. Each saddle has a negative curvature in DFT, and was followed down on both sides. Another path, or another reaction altogether, may exist.", "clusters": "A value “on a cluster” is the slab's in ωB97M-V, plus the named method's less ωB97M-V's on H3Cl3NSi, which is cut from each structure around the reacting atoms, with H on its 1 cut bonds. A gas is its own cluster. Those runs are our DFT code's, all-electron and scalar-relativistic, with the functionals in x2c-TZVPPall with added diffuse functions, and with no counterpoise correction. CCSD(T) is on restricted Hartree–Fock orbitals, with a frozen core and frozen natural orbitals, in x2c-TZVPPall, and MP2 adds the step to x2c-QZVPPall with diffuse functions, without extrapolating. Whatever the cluster leaves out, such as most of a molecule's binding by dispersion, stays the hybrid's. As a test of the cut, the change from r²SCAN+rVV10 to ωB97M-V in the barrier differs by 0.11 eV between cluster and slab, or 18% of that value.", "zero_point_terms": "They are harmonic, from the vibrations of 7 atoms at and around the reacting bonds, with all the others held. Each is for r²SCAN+rVV10's own states, and needn't suit a method whose value is between others.", "warnings": "The optimiser's points go through the program's interface for dynamics, which can warn of a trajectory's energy whenever the search jumps to an unrelated structure. A real change of electronic state at a given structure shows against its single point, and is then listed as a doubt."}, "known_errors": ["This sort of step hasn't been checked against measurements. Where 17 of our saddles' energies from the gas were set against experiments, mostly for small molecules on silicon and metals, r²SCAN+rVV10 was off by 0.38 eV on average (70% of their mean size), and too low in 16. On the same structures the error was 0.30 eV (55%) in rev-vdW-DF2, 0.28 eV (51%) in RPBE.", "On our structures, mostly of non-metals, VASP's single points repeated 133 of r²SCAN+rVV10's barriers to 0.008 eV on average (1% of their mean size), and 159 reaction energies to 0.012 eV (1%). A finer k-mesh moved such values by under 0.01 eV on average (under 1%), and by 0.17 eV at most.", "Energies are electronic ones, extrapolated to no smearing, with no zero-point, thermal or entropy terms and no spin–orbit coupling. They hold for this slab and coverage, and the slab's size wasn't varied for this case."], "doubts": ["Some of these results are doubtful; see the notes after them."], "reacting_bonds": {"site_and_mechanism": "at the ligand's Cl", "bonds_to_form": ["H163–Cl162"], "bonds_to_break": ["Si159–Cl162"]}, "outcome": "One saddle was found on the path.", "values": [{"quantity": "barrier", "definition": "The energy of the saddle less that of the path's start. That minimum lies above the reactants apart in ωB97M-V, so there the rise from the gas is larger.", "eV": {"r²SCAN+rVV10": 0.59, "CCSD(T) on a cluster": 0.85, "HSE06-D3(BJ)": 0.66, "rev-vdW-DF2": 0.41, "RPBE": 0.34, "ωB97M-V": 0.84}, "agreement": "The slab's 4 methods with dispersion span 0.43 eV, or 73% of r²SCAN+rVV10's value.", "zero_point_term_to_add_eV": {"r²SCAN+rVV10": 0.03}}, {"quantity": "saddle's energy from the gas", "definition": "The energy of the saddle less that of the reactants apart. It's negative where the saddle lies below the gas's level.", "eV": {"r²SCAN+rVV10": 0.48, "CCSD(T) on a cluster": 0.88, "HSE06-D3(BJ)": 0.63, "rev-vdW-DF2": 0.29, "RPBE": 0.44, "ωB97M-V": 0.88}, "agreement": "The slab's 4 methods with dispersion agree on the sign, and span 0.59 eV, or 123% of r²SCAN+rVV10's value. RPBE, without dispersion, has the same sign as r²SCAN+rVV10.", "zero_point_term_to_add_eV": {"r²SCAN+rVV10": 0.06}}, {"quantity": "reverse barrier", "definition": "The energy of the saddle less that of the path's end.", "eV": {"r²SCAN+rVV10": 0.41, "CCSD(T) on a cluster": 0.71, "HSE06-D3(BJ)": 0.52, "rev-vdW-DF2": 0.4, "RPBE": 0.61, "ωB97M-V": 0.65}, "agreement": "The slab's 4 methods with dispersion span 0.25 eV, or 61% of r²SCAN+rVV10's value.", "zero_point_term_to_add_eV": {"r²SCAN+rVV10": -0.08}}, {"quantity": "largest rise", "definition": "Each method's own largest rise from one state to a later one, between the reactants and the products, among the states that it calculated. In r²SCAN+rVV10 it's from the path's start to the saddle.", "eV": {"r²SCAN+rVV10": 0.59, "CCSD(T) on a cluster": 0.88, "HSE06-D3(BJ)": 0.66, "rev-vdW-DF2": 0.41, "RPBE": 0.44, "ωB97M-V": 0.88}, "agreement": "The slab's 4 methods with dispersion span 0.47 eV, or 80% of r²SCAN+rVV10's value.", "zero_point_term_to_add_eV": {"r²SCAN+rVV10": 0.03}}, {"quantity": "adsorption energy", "definition": "The energy of the path's start less that of the reactants apart. It's negative where the gas binds, before it reacts. That state is only where the aimed path led, and no other place was searched.", "eV": {"r²SCAN+rVV10": -0.11, "CCSD(T) on a cluster": 0.02, "HSE06-D3(BJ)": -0.03, "rev-vdW-DF2": -0.12, "RPBE": 0.11, "ωB97M-V": 0.04}, "agreement": "The slab's 4 methods with dispersion disagree on the sign, and span 0.16 eV, or 145% of r²SCAN+rVV10's value. RPBE, without dispersion, has the opposite sign to r²SCAN+rVV10.", "zero_point_term_to_add_eV": {"r²SCAN+rVV10": 0.04}}, {"quantity": "reaction energy", "definition": "The energy of the products apart less that of the reactants apart. It's negative where the step releases energy. The surface after was relaxed from this path's end, and may not be in its lowest form.", "eV": {"r²SCAN+rVV10": 0.22, "CCSD(T) on a cluster": 0.31, "HSE06-D3(BJ)": 0.27, "rev-vdW-DF2": 0.02, "RPBE": -0.22, "ωB97M-V": 0.38}, "agreement": "The slab's 4 methods with dispersion agree on the sign, and span 0.36 eV, or 164% of r²SCAN+rVV10's value. RPBE, without dispersion, has the opposite sign to r²SCAN+rVV10.", "zero_point_term_to_add_eV": {"r²SCAN+rVV10": 0.12}}, {"quantity": "reaction energy before anything leaves", "definition": "The energy of the path's end less that of the reactants apart.", "eV": {"r²SCAN+rVV10": 0.07, "CCSD(T) on a cluster": 0.17, "HSE06-D3(BJ)": 0.11, "rev-vdW-DF2": -0.11, "RPBE": -0.17, "ωB97M-V": 0.23}, "agreement": "The slab's 4 methods with dispersion disagree on the sign, and span 0.34 eV. RPBE, without dispersion, has the opposite sign to r²SCAN+rVV10.", "zero_point_term_to_add_eV": {"r²SCAN+rVV10": 0.14}}, {"quantity": "desorption energy of what leaves", "definition": "The energy of the products apart less that of the path's end. It includes the surface's relaxation afterwards, and no barrier to it was searched for.", "eV": {"r²SCAN+rVV10": 0.15, "CCSD(T) on a cluster": 0.14, "HSE06-D3(BJ)": 0.16, "rev-vdW-DF2": 0.13, "RPBE": -0.05, "ωB97M-V": 0.14}, "agreement": "The slab's 4 methods with dispersion agree on the sign, and span 0.03 eV, or 20% of r²SCAN+rVV10's value. RPBE, without dispersion, has the opposite sign to r²SCAN+rVV10.", "zero_point_term_to_add_eV": {"r²SCAN+rVV10": -0.02}}], "rate_constants": {"about": "log₁₀ of rates in s⁻¹ over one saddle at one site, by harmonic transition-state theory. Each takes its method's energies, and r²SCAN+rVV10's quantum vibrations of the atoms that the zero-point terms cover, with those under 50 cm⁻¹ raised to that. The spread is that of the methods with dispersion. It isn't the whole error, since tunnelling, other paths, anharmonic motion and the other atoms' entropy are left out. None is given where a barrier is too low for the theory, or from a molecule that the method binds by under 3kT. They haven't been checked against measurements, and aren't rates of growth or etching.", "tables": [{"of": "From the gas over the saddle. It's for a free site and an ideal gas at 1 Torr, and holds while adsorbed molecules mostly desorb again. None is given where they would mostly fill the site.", "rates": [{"celsius": 100, "log10_per_second": {"r²SCAN+rVV10": -1.6, "CCSD(T) on a cluster": -6.9, "HSE06-D3(BJ)": -3.7, "rev-vdW-DF2": 1.0, "RPBE": -1.1, "ωB97M-V": -7.0}, "spread_in_decades": 8.0}, {"celsius": 200, "log10_per_second": {"r²SCAN+rVV10": -0.1, "CCSD(T) on a cluster": -4.3, "HSE06-D3(BJ)": -1.7, "rev-vdW-DF2": 1.9, "RPBE": 0.3, "ωB97M-V": -4.4}, "spread_in_decades": 6.3}, {"celsius": 300, "log10_per_second": {"r²SCAN+rVV10": 0.9, "CCSD(T) on a cluster": -2.6, "HSE06-D3(BJ)": -0.5, "rev-vdW-DF2": 2.6, "RPBE": 1.2, "ωB97M-V": -2.7}, "spread_in_decades": 5.3}, {"celsius": 400, "log10_per_second": {"r²SCAN+rVV10": 1.6, "CCSD(T) on a cluster": -1.4, "HSE06-D3(BJ)": 0.4, "rev-vdW-DF2": 3.0, "RPBE": 1.9, "ωB97M-V": -1.4}, "spread_in_decades": 4.4}]}, {"of": "Backwards from the path's end over the saddle. The molecule can desorb instead, so this doesn't rank gases by how readily they react.", "rates": [{"celsius": 100, "log10_per_second": {"r²SCAN+rVV10": 6.7, "CCSD(T) on a cluster": 2.6, "HSE06-D3(BJ)": 5.1, "rev-vdW-DF2": 6.8, "RPBE": null, "ωB97M-V": 3.4}, "spread_in_decades": 4.2}, {"celsius": 200, "log10_per_second": {"r²SCAN+rVV10": 7.6, "CCSD(T) on a cluster": 4.3, "HSE06-D3(BJ)": 6.3, "rev-vdW-DF2": null, "RPBE": null, "ωB97M-V": null}}]}]}, "notes": ["A separate search over sites and conformers found no product of this equation alone that lies more than 0.05 eV below this path's."], "states": {"about": "All of these are r²SCAN+rVV10's, unless a key names another method. An atom's number is its place in the cell, and a bonded neighbour is any atom within about 1.3 times the sum of the covalent radii, which at a saddle can be a mere contact. Energies count from the surface before the step, with any arriving gas far away. An imaginary wavenumber is from DFT's curvature along a direction that the optimiser's model gave, so its size is a lower limit. Stiff vibrations are the harmonic ones above 1300 cm⁻¹, of the atoms around the reacting bonds alone. Atoms' moments are Hirshfeld's. A slab's gap and edges are those of the whole thin slab at its k-points, surface states and underside included, so they aren't the material's own. Where a molecule has no bound empty level, its LUMO is a state of its box. The dipole is the whole cell's, and is positive where its positive end is on top.", "in_order": [{"state": "the surface before the step", "is": "a minimum", "lengths_Å": {"Si159–Cl162": 2.05}, "stiff_vibrations_per_cm": [3002], "bonded_neighbours_Å": {"Si159": "N134 1.66, Cl160 2.05, Cl161 2.05, Cl162 2.05", "Cl162": "Si159 2.05"}, "bader_charges_e": {"Si159": 3.08, "Cl162": -0.79}, "gap_eV": {"r²SCAN+rVV10": 3.91, "HSE06-D3(BJ)": 4.47}, "band_edges_from_the_vacuum_eV": {"r²SCAN+rVV10": {"highest_filled": -4.88, "lowest_empty": -0.97}, "HSE06-D3(BJ)": {"highest_filled": -5.48, "lowest_empty": -1.0}}, "dipole_e_Å": 0.24}, {"state": "the arriving gas", "is": "an atom of H", "bonded_neighbours_Å": {"H163": "none"}, "bader_charges_e": {"H163": 0.0}, "moments_muB": {"molecule": 1.0, "H163": 1.0}}, {"state": "the path's start", "is": "a minimum", "energy_eV": -0.11, "lengths_Å": {"H163–Cl162": 3.22, "Si159–Cl162": 2.05}, "stiff_vibrations_per_cm": [2997], "bonded_neighbours_Å": {"Si159": "N134 1.66, Cl160 2.05, Cl161 2.05, Cl162 2.05", "Cl162": "Si159 2.05", "H163": "none"}, "bader_charges_e": {"Si159": 3.08, "Cl162": -0.79, "H163": -0.02}, "moments_muB": {"cell": 1.0, "H163": 0.81}, "gap_eV": {"r²SCAN+rVV10": 1.74, "HSE06-D3(BJ)": 3.32}, "dipole_e_Å": 0.2}, {"state": "the saddle", "is": "a saddle", "energy_eV": 0.48, "lengths_Å": {"H163–Cl162": 1.49, "Si159–Cl162": 2.39}, "angles_deg": {"Si159–Cl162–H163": 175}, "imaginary_wavenumber_per_cm": 300, "stiff_vibrations_per_cm": [2954], "bonded_neighbours_Å": {"Si159": "N134 1.66, Cl160 2.06, Cl161 2.06, Cl162 2.39", "Cl162": "H163 1.49, Si159 2.39", "H163": "Cl162 1.49"}, "bader_charges_e": {"Si159": 2.66, "Cl162": -0.48, "H163": 0.1}, "moments_muB": {"cell": 1.0, "H163": 0.34, "Si159": 0.27, "Cl162": 0.18}, "gap_eV": {"r²SCAN+rVV10": 1.91, "HSE06-D3(BJ)": 2.34}, "dipole_e_Å": 0.2}, {"state": "the path's end", "is": "a minimum", "energy_eV": 0.07, "lengths_Å": {"H163–Cl162": 1.28, "Si159–Cl162": 3.88}, "stiff_vibrations_per_cm": [2941, 3212], "bonded_neighbours_Å": {"Si159": "N134 1.68, Cl160 2.07, Cl161 2.09", "Cl162": "H163 1.28", "H163": "Cl162 1.28"}, "bader_charges_e": {"Si159": 2.29, "Cl162": -0.3, "H163": 0.29}, "moments_muB": {"cell": 1.0, "Si159": 0.57, "Cl161": 0.12}, "gap_eV": {"r²SCAN+rVV10": 1.81, "HSE06-D3(BJ)": 2.5}, "dipole_e_Å": 0.35}, {"state": "the surface after the step", "is": "a minimum", "stiff_vibrations_per_cm": [3200], "bonded_neighbours_Å": {"Si159": "N134 1.68, Cl160 2.07, Cl161 2.09"}, "bader_charges_e": {"Si159": 2.28}, "moments_muB": {"cell": 1.0, "Si159": 0.58, "Cl161": 0.12, "N134": 0.11}, "gap_eV": {"r²SCAN+rVV10": 1.9, "HSE06-D3(BJ)": 2.57}, "band_edges_from_the_vacuum_eV": {"r²SCAN+rVV10": {"highest_filled": -4.91, "lowest_empty": -3.01}, "HSE06-D3(BJ)": {"highest_filled": -5.51, "lowest_empty": -2.94}}, "dipole_e_Å": 0.21}, {"state": "the leaving gas", "is": "a molecule of HCl", "lengths_Å": {"H163–Cl162": 1.28}, "stiff_vibrations_per_cm": [2972], "bonded_neighbours_Å": {"Cl162": "H163 1.28", "H163": "Cl162 1.28"}, "bader_charges_e": {"Cl162": -0.29, "H163": 0.29}, "homo_lumo_gap_eV": {"r²SCAN+rVV10": 7.77, "HSE06-D3(BJ)": 8.29}}]}, "structures": {"about": "Positions in Å of the reacting groups and the atoms that hold them, with the vacuum along +z. The slab is periodic in its plane, so two bonded atoms may be printed a cell apart. The minima and saddles are r²SCAN+rVV10's.", "the path's start": "N134 1.96 8.84 14.38; Si159 2.04 9.02 16.02; Cl160 2.01 7.18 16.91; Cl161 0.49 10.11 16.82; Cl162 3.75 9.95 16.68; H163 6.47 11.46 15.87", "the saddle": "N134 1.94 8.83 14.38; Si159 2.04 9.01 16.03; Cl160 1.98 7.16 16.93; Cl161 0.56 10.19 16.85; Cl162 4.11 9.96 16.76; H163 5.45 10.51 17.11", "the path's end": "N134 1.93 8.89 14.42; Si159 2.70 9.27 15.87; Cl160 2.76 7.54 17.02; Cl161 1.72 10.74 16.98; Cl162 5.90 10.92 17.32; H163 6.81 11.47 18.03"}, "notes_on_the_results": {"doubts": ["Another proposed path, which might be lower, came to nothing in DFT. It reacted in another way first."]}, "run_times": ["search for the lowest product with the learned potential PET-MAD and D3(BJ), 2 runs (163 to 164 atoms): 270 to 559 s each on 16 vCPUs (AMD EPYC, Intel Xeon).", "first guesses at the step's saddles with the learned potential PET-MAD and D3(BJ) (164 atoms): 548 s on 16 vCPUs (Intel Xeon).", "relaxations with a learned potential, and not DFT (162 atoms): 29 s on one shared H100.", "checks of the proposed structures with the learned potential PET-MAD and D3(BJ) (164 atoms): 32 s on 8 vCPUs (Intel Xeon).", "r²SCAN+rVV10 relaxation in our DFT code, with the learned potential PET-MAD choosing the steps, 11 runs (159 to 162 atoms): 33 to 934 s each on 16 vCPUs (AMD EPYC, Intel Xeon).", "r²SCAN+rVV10 single point in our DFT code, with a search for lower electronic states, 14 runs (159 to 163 atoms): 46 to 244 s each on 16 vCPUs (AMD EPYC, Intel Xeon).", "r²SCAN+rVV10 relaxation of a molecule in our DFT code, with the learned potential PET-MAD choosing the steps, 3 runs (1 to 5 atoms): 17 to 35 s each on 8 vCPUs (AMD EPYC, Intel Xeon).", "r²SCAN+rVV10 single point of a molecule in our DFT code, with a search for lower electronic states, 3 runs (1 to 5 atoms): 17 to 45 s each on 8 vCPUs (AMD EPYC, Intel Xeon).", "r²SCAN+rVV10 search for saddles and their ends in our DFT code, with the learned potential PET-MAD choosing the steps (163 atoms): 2,118 s on 16 vCPUs (AMD EPYC).", "rev-vdW-DF2 single point of a molecule in our DFT code, with a search for lower electronic states, 2 runs (1 to 2 atoms): 10 to 23 s each on 8 vCPUs (AMD EPYC, Intel Xeon).", "RPBE single point of a molecule in our DFT code, with a search for lower electronic states, 2 runs (1 to 2 atoms): 7 to 29 s each on 8 vCPUs (AMD EPYC, Intel Xeon).", "HSE06-D3(BJ) single point of a molecule in our DFT code, with a search for lower electronic states, 2 runs (1 to 2 atoms): 8 to 24 s each on 8 vCPUs (AMD EPYC, Intel Xeon).", "ωB97M-V single point of a molecule in our DFT code, with a search for lower electronic states, 2 runs (1 to 2 atoms): 18 to 63 s each on 8 vCPUs (AMD EPYC, Intel Xeon).", "rev-vdW-DF2 single point in our DFT code, with a search for lower electronic states (162 atoms): 51 s on 16 vCPUs (AMD EPYC).", "RPBE single point in our DFT code, with a search for lower electronic states (162 atoms): 29 s on 16 vCPUs (AMD EPYC).", "HSE06-D3(BJ) single point in our DFT code, with a search for lower electronic states (162 atoms): 16 s on one H200.", "ωB97M-V single point in our DFT code, with a search for lower electronic states (162 atoms): 24 s on one H200.", "rev-vdW-DF2 single points on 4 structures in our DFT code, with a search for lower electronic states (163 atoms): 309 s on 16 vCPUs (AMD EPYC).", "RPBE single points on 4 structures in our DFT code, with a search for lower electronic states (163 atoms): 419 s on 16 vCPUs (AMD EPYC).", "HSE06-D3(BJ) single points on 4 structures in our DFT code, with a search for lower electronic states (163 atoms): 720 s on 16 vCPUs (AMD EPYC).", "ωB97M-V single points on 4 structures in our DFT code, with a search for lower electronic states (163 atoms): 4,943 s on 16 vCPUs (Intel Xeon).", "r²SCAN+rVV10 force constants by finite differences in our DFT code, 5 runs (161 to 163 atoms): 217 to 958 s each on 16 vCPUs (AMD EPYC, Intel Xeon).", "r²SCAN+rVV10 force constants by finite differences in our DFT code, 2 runs (1 to 2 atoms): 24 to 51 s each on 8 vCPUs (AMD EPYC, Intel Xeon).", "single points of a molecule or a capped cluster in HSE06-D3(BJ), ωB97M-V, r²SCAN+rVV10, in a triple-zeta basis, in our DFT code, 7 runs (1 to 8 atoms): 3 to 26 s each on 8 vCPUs (AMD EPYC, Intel Xeon).", "CCSD(T) of a molecule or a capped cluster in a triple-zeta basis, with MP2 in a quadruple-zeta one, in our DFT code, 7 runs (1 to 8 atoms): 2 to 201 s each on 8 vCPUs (AMD EPYC, Intel Xeon)."]}